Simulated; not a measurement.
{"formula": "Ba3PtIn", "space_group": "C2/m", "property": "electric field gradients and quadrupole couplings", "method": {"name": "r²SCAN", "program": "dft", "known_error": "These runs use's own PAW data, which differ from the ground state's."}, "notes": ["The gradients are for atoms at rest. Vzz is the tensor's principal value of largest size. A coupling is the size of eQVzz/h, for the isotope's tabulated quadrupole moment Q (Stone, IAEA, INDC(NDS)-0833, 2021). A site's number counts its element's sites in the structure's order.", "Spin–orbit coupling is left out, which can move the gradients at and beside Pt and In. In our tests it moved some heavy elements' by next to nothing, and Bi's in Bi₂Se₃ by over half.", "We haven't compared a gradient at Pt with measurement, so the known error doesn't cover it."], "caution": "Some of these results are doubtful; see the notes after them.", "structure": {"cell": {"a": 17.51, "b": 4.682, "c": 12.522, "beta": 122.8}, "sites": [["Ba", "4i", 0.1295, 0, 0.4602], ["Ba", "4i", 0.3446, 0, 0.1911], ["Ba", "4i", 0.3696, 0, 0.8261], ["Pt", "4i", 0.2601, 0, 0.3565], ["In", "4i", 0.0576, 0, 0.9144]], "relaxed_in": "r²SCAN", "starting_structure": "a calculated one from the Alexandria database"}, "values": {"sites": {"Ba1": {"Vzz_1e21_V_per_m2": -3.14, "asymmetry": 0.08, "isotope": "137Ba", "quadrupole_coupling_size_MHz": 17.9, "highest_NQR_line_MHz": 8.96}, "Ba2": {"Vzz_1e21_V_per_m2": -8.83, "asymmetry": 0.29, "isotope": "137Ba", "quadrupole_coupling_size_MHz": 50.4, "highest_NQR_line_MHz": 25.5}, "Ba3": {"Vzz_1e21_V_per_m2": -6.4, "asymmetry": 0.53, "isotope": "137Ba", "quadrupole_coupling_size_MHz": 36.5, "highest_NQR_line_MHz": 19.1}, "Pt": {"Vzz_1e21_V_per_m2": -5.0, "asymmetry": 0.79, "Vzz_axis": "at 56° to its shortest bond (to Ba)"}, "In": {"Vzz_1e21_V_per_m2": -7.29, "asymmetry": 0.52, "isotope": "115In", "quadrupole_coupling_size_MHz": 136, "highest_NQR_line_MHz": 22.2}}}, "ground_state": {"method": "r²SCAN", "program": "dft", "energy_above_hull_meV_per_atom": 75, "magnetic_order": "none"}, "notes_on_the_results": {"notes": ["By Löwdin's projections in the DFT code, Pt's d orbitals hold 9.23 electrons, and dxy + dx²−y² − (dxz + dyz)/2 − dz² is −0.02, with z along the axis of Vzz. These counts move charge from anions to cations, so they compare only between sites with like neighbours, and to about 0.03 electron. A positive imbalance makes Vzz more positive, but uneven p orbitals, which aren't counted, often outweigh it.", "The gradient at Pt is what is left of large parts that cancel.", "At Ba1, Ba2, Ba3 and In, a coarser mesh of k-points may change the gradient by up to a quarter, or by 0.04 × 10²¹ V/m² where it is small."]}, "run_times": {"this_property": ["r²SCAN single point with electric field gradients (10 atoms, 960 k-points): 34 s on 16 vCPUs (Intel Xeon).", "r²SCAN single point with electric field gradients on a coarser k-mesh as a check (10 atoms, 450 k-points): 3.3 min on 4 vCPUs (Intel Xeon).", "r²SCAN single point (10 atoms, 216 k-points): 22 s on 16 vCPUs (AMD EPYC).", "Together these used 28 vCPU-minutes."]}}